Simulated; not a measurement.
{"formula": "NbRuTe2", "space_group": "P2_1/c", "property": "orbital make-up of the electronic states", "method": {"name": "r²SCAN+rVV10, with Löwdin's projections of the states", "program": "our DFT code", "known_error": "In our tests on 61 crystals, our DFT code and VASP agreed within 0.05 eV on a centre and 1 point on a share nine times in ten, but another choice of orbitals often changes a share by 10 to 60% of itself, and typically moves a centre by 0.1 eV, or by 0.3 for an early metal's d and 0.7 for a metal's p."}, "notes": ["Our DFT code projects the states on free atoms' orbitals, made orthogonal by Löwdin's method, and our own script averages over energy, so counts and shares are approximate.", "A shell's centre is the mean energy of the middle 80% of its filled states, over all its element's atoms, and its marks are the means around their 10% and 90% points. Its count includes its share of the bonds, so a formally empty shell has one too.", "Energies are from the Fermi level, and states are counted down to −12 eV, or −17 for Nb 4d, Te 5s and Te 5p. A shell may have gaps between its marks, so its centre is a mean and needn't be a level. Weight in a distant band can pull a mark far out, and the centre too.", "Densities of states are of both spins, and are converged to about 5%, except beside narrow peaks and in dips. Those at the Fermi level are averaged over about 0.1 eV, so beside a steep edge they take in its tail.", "The rest of the states lies in shells that aren't named, such as most elements' outer s, or in no orbital, as between the atoms. Most metals' empty p shells aren't projected on, so their neighbours' counts and shares take in part of that weight.", "These states are calculated without spin–orbit coupling, which would split Te 5p."], "structure": {"cell": {"a": 8.324, "b": 6.33, "c": 8.11, "beta": 116.58}, "sites": [["Ru", "4e", 0.1089, 0.1551, 0.0566], ["Nb", "4e", 0.0267, 0.5331, 0.8249], ["Te", "4e", 0.2358, 0.7473, 0.6611], ["Te", "4e", 0.3227, 0.2488, 0.411]], "relaxed_in": "r²SCAN+rVV10", "starting_structure": "a calculated one from the Alexandria database"}, "values": {"filled_shells": {"Ru 4d": {"electrons_per_atom": 7.3, "centre_eV": -2.85, "lower_mark_eV": -5.1, "upper_mark_eV": -0.6}, "Nb 4d": {"electrons_per_atom": 4.2, "centre_eV": -2.64, "lower_mark_eV": -6.3, "upper_mark_eV": -0.6}, "Te 5s": {"electrons_per_atom": 1.8, "centre_eV": -11.75, "lower_mark_eV": -12.6, "upper_mark_eV": -6.8}, "Te 5p": {"electrons_per_atom": 4.1, "centre_eV": -3.54, "lower_mark_eV": -5.6, "upper_mark_eV": -1.1}}, "states_at_the_fermi_level_per_eV_per_atom": 0.84, "mean_states_per_eV_per_atom_in_ranges_from_the_fermi_level": {"−1.5 to 0 eV": 0.73, "−0.3 to 0 eV": 0.83, "0 to 0.3 eV": 0.75, "0 to 1.5 eV": 0.61}, "shares_at_the_fermi_level_percent": {"Ru 4d": 42, "Nb 4d": 31, "Te 5p": 21, "Te 5s": 1, "the rest": 4}, "states_at_the_fermi_level_per_eV_per_atom_of_its_element": {"Ru 4d": 1.42, "Nb 4d": 1.04, "Te 5s": 0.017, "Te 5p": 0.36}}, "ground_state": {"method": "r²SCAN+rVV10", "program": "our DFT code", "energy_above_hull_meV_per_atom": 94, "magnetic_order": "none"}, "notes_on_the_results": {"notes": ["Within 1.5 eV of the Fermi level the density of states, per eV and atom and averaged over about 0.1 eV, is highest (0.95) at −1.25 eV. Within 1.5 eV of the Fermi level it is lowest (0.38) at +1.30 eV."]}, "run_times": {"this_property": ["Our DFT code, r²SCAN+rVV10 single point with density of states (16 atoms, 150 k-points, 891-point k-mesh for the density of states): 2.9 min on 16 vCPUs (Intel Xeon)."]}}